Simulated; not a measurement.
{"step": "RhCl(PF3)2* → Rh(PF3)2* + Cl*", "covered_by": "H*, 20 in the cell, or 12.7 a nm²", "face": "Rh(111)", "about": "Part of a network of reactions for the thermal atomic layer deposition of Rh on itself. The slab was cut from the crystal at rev-vdW-DF2's lattice (a = 3.811 Å), and is 6.6 Å thick, with its lowest 50% of atoms held. In rev-vdW-DF2's tests of this slab with Cl, CO and an adatom, a finer k-mesh than the energies' moved an energy of adsorption by up to 0.01 eV (0.6%), a wider cell (where the site was the same) by 0.04 eV (2.1%), and more held layers by 0.06 eV (3.0%), where the percentages are of those energies' mean size. The clean slab has no moment in rev-vdW-DF2, but r²SCAN+rVV10 has a magnetic state that is 3 meV an atom lower, which isn't used.", "method": "Plane-wave PAW DFT in our DFT code. rev-vdW-DF2 made the structures and vibrations, from starts that learned potentials proposed, and r²SCAN+rVV10, optB88-vdW and RPBE are single points on those structures. optB88-vdW is close kin to rev-vdW-DF2, so their agreement shows little. RPBE has no dispersion, so it binds large fragments too weakly, to the slab and to each other. A star marks what is adsorbed. Energies are electronic, with no zero-point energy unless they say so. PET-MAD ran with D3 dispersion. The slab is Rh100, with its lowest 50 atoms held, in a cell of 1.57 nm² by 25 Å, with a dipole correction. Its k-mesh is 2×2 shifted for structures and 3×3 for energies, which are extrapolated from a Gaussian smearing of 0.2 eV. Each energy had a search for lower electronic states. rev-vdW-DF2's also tested for a magnet, and the other methods have spin only where it found one. In a bond or a structure the slab's atoms are marked (s) and the layer's (l), and z is from the slab's highest atom under the layer alone. Atoms count as bonded within 1.22 times the sum of their covalent radii plus 0.1 Å, and hollows of different stacking aren't told apart. Wavenumbers are with the slab held still, so by the reduced mass the stretch of a bond to one of its atoms is too low, by up to about half where that atom is much the lighter. The layer is held still too, so the stretch of a heavy atom's bond to one of its light atoms can be several times too low. The layer's copies are spectators, and whatever the equation names is added to them. Every structure has that same count, which stay whole on the slab but are arranged anew, and its energy is taken against the layer alone, as its own search arranged it, which needn't be the lowest way. What is added can squeeze the spectators into the rest of a small cell, which can cost more than on a wide face at this coverage. Only a metal atom that is added, bare or in a complex, may bond to spectators, and not if one of its ligands is their like. Any other bond to one counts as another species, and so as another step. Whether such a layer would form, or last at a process's temperature, isn't tested here. Each reactant and product is at its lowest found, in a cell of its own with the whole layer. But RhCl(PF3)2* was sought by landing the free molecule, so a lower form may lie behind a barrier. A path may pass through such a form, and the values still count from the given one.", "the_layer_alone_in_rev-vdW-DF2": {"copies_by_their_bonds": {"H to 3 Rh": 20}}, "search": "The learned potential PET-MAD began 18 scans and 40 guesses with the bonds half made, tried tops in 64 further arrangements of the spectators, and refined the lowest. DFT tried 3 of its lowest paths, and a lower one may exist. Moves between sites, of the spectators too, are taken to be faster than the step.", "known_errors": ["Against 15 barriers of small molecules on Ru, Rh, Ir and NiAl, derived from measurements (three are those of functionals that match molecular beams, one of them RPBE), the mean absolute error was 0.41 eV (46% of the mean size) in rev-vdW-DF2, 0.50 (55%) in r²SCAN+rVV10, 0.35 (39%) in optB88-vdW and 0.16 (18%) in RPBE. On average rev-vdW-DF2 put the 7 from the gas 0.56 eV (77%) too low, the 5 splittings on the surface 0.29 eV (31%) too low and the 3 recombinations 0.28 eV (22%) too high. In rev-vdW-DF2, 29 differences between them of over 0.2 eV (0.87 on average) were 58% off, and 86% had the right sign. So rev-vdW-DF2 missed our pass mark (0.2 eV and 25%, with differences under 50% off and 85% right in sign). RPBE met it. Trends between faces are barely tested. No measured case had a halogen, a precursor or a large ligand, or was on Mo or a silicide.", "In all 26 whole reactions that were checked against tabulated enthalpies (of metal halides, carbonyls and RuO₄), all four methods put the way from the gaseous precursor to the film too far uphill, by a mean 1.6 to 1.9 eV a molecule (47% to 57% of the mean size). Their spread doesn't show this error, and how it's shared among the steps is unknown.", "That check is of clean faces. Among spectators only two values were checked, water's binding among O on Ru and CO's barrier to burning among O on Rh (with 0.44 of a layer, against the measured 0.5), and the mean absolute error was 0.18 eV (20% of the mean size) in rev-vdW-DF2, 0.33 (37%) in r²SCAN+rVV10, 0.18 (21%) in optB88-vdW and 0.27 (30%) in RPBE. These are too few for a pass.", "A lower arrangement may exist. A fragment that is no step's reactant has seldom had such a start.", "Of 161 random states and tops on covered faces, a search twice as long from another seed found one lower by over 0.1 eV for 29 (18%), by 1.12 eV at most, and only a higher one for 25. It found one for 1 of the 2 that had none.", "In 14 random cases with no spin in the narrower cells, VASP's r²SCAN+rVV10 gave the saddles' heights over their two ends within 0.008 eV of this program's on average (1.0% of their mean size), and 0.04 eV at worst."], "outcome": "The top is a saddle that was converged on DFT's forces, with a negative curvature along its mode. DFT relaxations from its two sides gave the structures before and after it. Those could stop at 0.05 eV/Å, so either may be a shelf and no true minimum.", "top_above_the_reactants_eV": {"covered": {"rev-vdW-DF2": 0.28, "r²SCAN+rVV10": 0.27, "optB88-vdW": 0.29, "RPBE": 0.27, "range": "0.02 eV, 7% of their mean size (0.02 eV without RPBE)"}, "clean": {"rev-vdW-DF2": 0.07, "r²SCAN+rVV10": 0.2, "optB88-vdW": 0.06, "RPBE": -0.13}}, "top_above_the_free_molecule_eV": {"covered": {"rev-vdW-DF2": -2.66, "r²SCAN+rVV10": -3.03, "optB88-vdW": -2.74, "RPBE": -0.9, "range": "2.13 eV, 91% of their mean size (0.37 eV without RPBE)", "signs": "agree"}, "clean": {"rev-vdW-DF2": -3.25, "r²SCAN+rVV10": -3.66, "optB88-vdW": -3.34, "RPBE": -1.61}}, "rise_of_the_top_from_the_clean_face_eV": {"rev-vdW-DF2": 0.59, "r²SCAN+rVV10": 0.63, "optB88-vdW": 0.59, "RPBE": 0.72, "range": "0.13 eV, 21% of their mean size (0.04 eV without RPBE)", "signs": "agree"}, "entrance": "PET-MAD pressed the molecule through the layer onto the slab and lifted it off in several ways, and DFT relaxed only the highest point of the lowest one or two, with the height of its centre held and springs that keep its bonds from stretching far, which can raise it. A point whose layer then moved by over 0.8 Å is passed over, so the easiest way in may be lower. It lay 2.8 Å from the slab, and at -0.46 eV against the free molecule in rev-vdW-DF2. So no clear barrier over the gas was seen, but the potential may hide one further in.", "rates": {"about": "By transition-state theory, at kT/h over the highest in free energy of the top and the two sides, with no tunnelling, diffusion or count of equivalent paths. Where two fragments meet, a constant is per site, and is to be multiplied by both coverages. The adsorbate's atoms vibrate harmonically on a rigid slab, with imaginary modes and those under 50 cm⁻¹ raised to that, which understates the entropy of what is loosely bound. They leave out the layer's own vibrations and the entropy of its arrangements. The products apart have no energy here, so no rise to them is counted.", "°C": [200, 300, 400], "forward": {"rev-vdW-DF2_zero_point_change_to_the_top_eV": -0.01, "rev-vdW-DF2_prefactor_over_the_top_at_300_°C_per_s": "2.9e+12", "log10_rate_constant_per_s": {"rev-vdW-DF2": [9.5, 10.0, 10.4], "r²SCAN+rVV10": [9.7, 10.2, 10.5], "optB88-vdW": [9.4, 10.0, 10.4], "RPBE": [9.6, 10.1, 10.5], "range": [0.3, 0.2, 0.1], "range_without_RPBE": [0.3, 0.2, 0.1]}}, "from_the_gas": {"about": "Of an ideal gas that is trapped at every collision, and then either leaves or takes this step, on 15 sites a nm². It assumes a free way to where the path begins, which may be a ready hole in the layer, so the real chance may be orders of magnitude lower.", "collisions_per_site_and_s_at_10_Pa": [4600.0, 4100.0, 3800.0], "log10_chance_per_collision_if_the_way_in_is_free": {"rev-vdW-DF2": [0.0, 0.0, 0.0], "r²SCAN+rVV10": [0.0, 0.0, 0.0], "optB88-vdW": [0.0, 0.0, 0.0], "RPBE": [0.0, 0.0, -0.1], "range": [0.0, 0.0, 0.1], "range_without_RPBE": [0.0, 0.0, 0.0]}}}, "in_rev-vdW-DF2": {"apart": {"RhCl(PF3)2*": "Rh to 3 Rh; Cl to 1 Rh"}, "along_the_path": {"before": {"eV_against_the_top_on_the_structures_mesh": -0.24, "parting_Rh1–Cl2_Å": 2.47, "bonded": "Rh to 3 Rh; Cl to 1 Rh"}, "top": {"eV_against_the_top_on_the_structures_mesh": 0.0, "parting_Rh1–Cl2_Å": 3.09, "bonded": "Rh to 3 Rh; Cl to 2 Rh"}, "after": {"eV_against_the_top_on_the_structures_mesh": -0.05, "parting_Rh1–Cl2_Å": 3.84, "bonded": "Rh to 3 Rh; Cl to 3 Rh"}}, "at_the_top": {"bonds_to_the_slab_Å": {"Rh1–Rh(s)": [2.58, 2.62, 2.75], "Cl2–Rh(s)": [2.4, 2.58]}, "own_bonds_Å": {"Rh1–P4": 2.18, "F3–P4": 1.58, "P4–F5": 1.58, "P4–F6": 1.58, "Rh1–P8": 2.18, "F7–P8": 1.58, "P8–F9": 1.58, "P8–F10": 1.58}, "bader_charge_e": -0.3, "bader_charges_e": {"Rh1": -0.03, "Cl2": -0.38, "F3": -0.8, "P4": 2.44, "F5": -0.79, "F6": -0.8, "F7": -0.79, "P8": 2.44, "F9": -0.8, "F10": -0.8}, "work_function_eV": {"the_layer_alone": 5.44, "with_it": 5.59}, "wavenumbers_cm-1": "53i 17 29 30 34 45 74 75 86 122 133 177 178 194 216 222 263 285 342 349 351 363 482 498 792 810 814 818 824 853", "to_the_nearest_spectators_Å": ["Cl2–H(l) 2.68", "Cl2–H(l) 2.88", "F6–H(l) 2.93"], "structure_Å": "Rh1 0.00 0.00 2.10; Cl2 -2.02 2.34 2.12; F3 -1.76 -2.46 3.37; P4 -0.41 -1.65 3.46; F5 -0.43 -1.41 5.02; F6 0.59 -2.88 3.46; F7 1.40 0.79 4.95; P8 1.42 1.03 3.39; F9 1.47 2.61 3.42; F10 2.97 0.77 3.17; Rh(s) -1.14 -1.00 -0.04; Rh(s) 1.49 -0.97 0.01; Rh(s) 0.21 1.31 -0.11; Rh(s) -2.49 1.32 0.00; Rh(s) -1.19 3.62 0.04; H(l) 0.32 2.82 0.91; H(l) -3.92 0.51 0.95; H(l) 1.52 -4.10 0.96"}}, "notes": ["Where a top lies below the reactants or the products, the barrier is only the rise to the higher of those."], "doubts": ["Some of these results are doubtful; see the notes after them."], "notes_on_the_results": {"doubts": ["On PET-MAD 12 of 64 starts of RhCl(PF3)2* on the clean face broke up, so it may split as it lands. Its state is only the lowest that stayed whole."]}, "run_times": ["a search for a fragment's layers with the learned potential PET-MAD (137 atoms): 1,607 s on 16 vCPUs (AMD EPYC).", "anneals by molecular dynamics, and relaxations with a learned potential, and not DFT (120 atoms): 125 s on one shared H100.", "relaxations with a learned potential, and not DFT (120 atoms): 1 s on one shared H100.", "rev-vdW-DF2 relaxation of a slab in our DFT code, 4 runs (120 atoms): 61 to 103 s each on 16 vCPUs (AMD EPYC).", "rev-vdW-DF2 single point on a slab in our DFT code, with a search for lower electronic states, 4 runs (120 to 130 atoms): 41 to 1,769 s each on 16 vCPUs (AMD EPYC).", "a search for a fragment's poses with the learned potential PET-MAD (110 atoms): 782 s on 16 vCPUs (AMD EPYC).", "a search for a step's saddles with the learned potential PET-MAD, 2 runs (110 to 130 atoms): 1,114 to 3,219 s each on 16 vCPUs (AMD EPYC, Intel Xeon).", "a search for a fragment's poses among spectators with the learned potential PET-MAD (130 atoms): 1,088 s on 16 vCPUs (AMD EPYC).", "rev-vdW-DF2 search for a saddle and its ends in our DFT code, with the learned potential PET-MAD choosing the steps (130 atoms): 2,232 s on 16 vCPUs (Intel Xeon).", "r²SCAN+rVV10 single point on a slab in our DFT code, with a search for lower electronic states, 2 runs (120 to 130 atoms): 307 to 1,147 s each on 16 vCPUs (AMD EPYC, Intel Xeon).", "optB88-vdW single point on a slab in our DFT code, with a search for lower electronic states, 2 runs (120 to 130 atoms): 83 to 171 s each on 16 vCPUs (AMD EPYC).", "RPBE single point on a slab in our DFT code, with a search for lower electronic states, 2 runs (120 to 130 atoms): 66 to 168 s each on 16 vCPUs (AMD EPYC).", "rev-vdW-DF2 force constants of an adsorbate by finite differences in our DFT code, 2 runs (130 atoms): 1,918 to 3,830 s each on 16 vCPUs (Intel Xeon)."]}